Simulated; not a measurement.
{"formula": "BaPtAu3", "space_group": "P6_3/mmc", "property": "Mössbauer parameters", "of": {"nucleus": "197Au"}, "method": {"name": "r²SCAN", "program": "dft", "known_error": "Those of linear gold(I) were 11 to 38% too small, and those of square-planar gold(III) up to 1.9 mm/s off, most of all where the measured one is near zero."}, "notes": ["Spin–orbit coupling is left out, which can move the gradients at and beside Pt and Au. In our tests it moved some heavy elements' by next to nothing, and Bi's in Bi₂Se₃ by over half.", "The line was fitted to shifts from −1.47 to +2.45 mm/s, so one outside that range may be further off."], "structure": {"cell": {"a": 6.725, "c": 5.926}, "sites": [["Ba", "2c", "1/3", "2/3", 0.25], ["Pt", "2a", 0, 0, 0], ["Au", "6h", 0.8038, 0.6076, 0.25]], "relaxed_in": "r²SCAN", "starting_structure": "a calculated one from the Alexandria database"}, "values": {"sites": {"Au": {"isomer_shift_mm_per_s": null, "quadrupole_splitting_mm_per_s": -4.06, "Vzz_1e21_V_per_m2": -37.4, "asymmetry": 0.37, "Vzz_axis": "at right angles to c"}}}, "ground_state": {"method": "r²SCAN", "program": "dft", "energy_above_hull_meV_per_atom": 60, "magnetic_order": "none"}, "notes_on_the_results": {"notes": ["The parameters are for atoms at rest. Velocities are for the γ ray of 77.3 keV. The splitting has the sign of eQVzz, for the ground level's tabulated quadrupole moment Q of +547 mb (Stone, IAEA, INDC(NDS)-0833, 2021).", "At Au the isomer shift comes out as +4.19 mm/s.", "By Löwdin's projections in the DFT code, Au's d orbitals hold 9.71 electrons, and dxy + dx²−y² − (dxz + dyz)/2 − dz² is +0.07, with z along the axis of Vzz. These counts move charge from anions to cations, so they compare only between sites with like neighbours, and to about 0.03 electron. A positive imbalance makes Vzz more positive, but uneven p orbitals, which aren't counted, often outweigh it.", "The isomer shift is against a source in Pt, from the density at the nucleus by a straight line that is fitted to the measured shifts of 12 sites. It misses those by nearly a fifth of their range, so the shift isn't given as a value."]}, "run_times": {"this_property": ["r²SCAN single point with electric field gradients (10 atoms, 2,016 k-points): 2.2 min on 4 vCPUs (Intel Xeon).", "r²SCAN single point with electric field gradients on a coarser k-mesh as a check (10 atoms, 1,100 k-points): 34 s on 4 vCPUs (Intel Xeon).", "r²SCAN single point (10 atoms, 576 k-points): 58 s on 4 vCPUs (Intel Xeon).", "Together these used 15 vCPU-minutes."]}}